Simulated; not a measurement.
{"material": "amorphous SiO₂/largely crystalline HfO₂ with an oxide layer of 50% Sn and 50% W, at 10.9×10¹⁴ cations/cm²", "family": "thinner and thicker dipole layers between amorphous silica and largely crystalline hafnia", "design": {"dopant": "W", "codopant": "Sn", "share": 50, "cations": 12}, "added_cations_1e14_per_cm2": {"Sn": 5.44, "W": 5.44}, "method": "Learned potentials made this structure. NEP89 quenched the two films, and PET-MAD relaxed them, and then, with every mass set to 25 u, melted the middle of the stack at 5000 K, held it at 3200 K for 4.5 ps, cooled it to 1400 K in 9 ps and then to 100 K, and relaxed it. r²SCAN at 500 eV (PAW, Γ point, dipole correction) then relaxed it for up to 12 steps, towards 0.12 eV/Å. Atoms tagged 0 stayed where the potentials put them, and those tagged 2 moved as one body. The undoped stacks' and crystalline oxides' values were calculated beforehand in the DFT code, with the same PAW files. A threshold shift is the vacuum step of a blank, which is the same stack with a layer of HfO₂, less this stack's. The blank's layer has as many cations as this one. What HSE06 adds to the blank is taken from a blank with eight. No cell was tested for whether bonds still join the silica to the hafnia.", "check_against_measurements": "At this dose the method failed its check. With La, Al and Y, mean shifts from the blank were 0.37 V off, where predicting no shift gives 0.29, though the three came out in the measured order. From the stack with no layer, which wasn't the check's zero, they were 0.20 V off. The measured values were interpolated or scaled from other doses, and the other elements and quantities are unchecked at this one. No measured shift was compared for Sn. No measured shift was compared for W.", "limits": "There is no silicon channel, gate metal or fixed charge, and the layer was put at the interface by hand. The potentials have no explicit long-range electrostatics. PET-MAD's energies favour large dipoles more than r²SCAN's do, so it probably exaggerates differences between layers. The slab's free faces can set its gap. The melt's height is fixed by an assumed volume for each oxide, which the added thickness mostly repeats.", "note": "This is one small glass. Its step scatters from glass to glass by 0.6 to 1.2 V, depending on the layer, so only the mean of many is a prediction. A state's shares are as the DFT code divides it among the atoms, and another division would give other shares.", "zero_of_the_shifts": "The blank only adds HfO₂ to HfO₂, which should shift nothing, yet its vacuum step lies 0.41 ± 0.05 V from that of the stack with no layer, for an unknown cause. So the zero of these shifts is unsure by about that much, and those from the blank were mostly more negative than the measured ones.", "threshold_shift_of_all_cells_V": {"mean": -0.424, "standard_error": 0.084, "cells": 115, "mean_from_the_stack_with_no_layer": -0.031}, "r2SCAN": {"vacuum_step_hafnia_less_silica_eV": -1.852, "slab_gap_eV": 2.844, "highest_filled_state_shares": {"O": 0.95, "Si": 0.0, "Hf": 0.04, "Sn": 0.0, "W": 0.0}, "lowest_empty_state_shares": {"O": 0.41, "Si": 0.0, "Hf": 0.02, "Sn": 0.02, "W": 0.54}, "threshold_shift_V": 0.301, "largest_force_left_eV_per_angstrom": 0.355, "dopants": {"Sn": {"effective_coordination_number": 4.55, "oxygen_bond_angstrom": 1.993, "share_of_its_oxygens_on_Si": 0.29, "share_of_its_oxygens_on_Hf": 0.1}, "W": {"effective_coordination_number": 4.9, "oxygen_bond_angstrom": 1.853, "share_of_its_oxygens_on_Si": 0.07, "share_of_its_oxygens_on_Hf": 0.43}}, "Si_O_Si_bridges": 45, "oxygens_on_one_Si": 7, "O_O_bonds": 0}, "structure_from_the_learned_potentials": {"cell_angstrom": [10.5, 10.5, 32.0], "elements": "O Si Si O O O Si O O O O Si O Si Si O Si Si O O O Si Si O O O O O O O O O Si O O O Si Si O O O Si O O O O Si O Si O Si O O O O Si O O Si Si O O Si Si O O Si O Si O O O Hf O O Hf O O Hf O O O Hf Hf Hf O O Hf O O Hf O O Hf O O O Hf O O O O O O Hf Hf O O O O O O O O O O O Hf Hf O O O O O O Hf Hf O O Hf O O Hf Hf Hf O O O O Hf O Hf Hf Hf O O O Sn O O O O O O O W O W Sn O O Sn O Sn O W W Sn O O O Sn O O O O O O O W W O O O O O", "tags": "110111100111101011111011101101111001010000000011000001100111110010010000122122112221122122111222111111122111211212221221112122122211222221111221111111111111111111111111111111111111111111", "positions_angstrom": [[1.862, 2.821, 9.504], [1.634, 7.938, 9.466], [0.545, 3.571, 8.894], [0.606, 2.482, 12.504], [10.137, 4.311, 9.997], [8.624, 3.077, 11.794], [4.055, 3.892, 12.908], [4.433, 6.752, 5.307], [5.133, 9.379, 5.803], [8.546, 9.736, 10.649], [4.847, 5.462, 9.534], [8.714, 4.371, 10.837], [9.209, 0.639, 12.676], [8.955, 9.348, 6.944], [5.449, 9.369, 11.816], [5.259, 4.156, 5.363], [9.452, 7.107, 11.087], [8.411, 9.697, 12.34], [1.456, 9.711, 12.56], [4.622, 1.943, 9.708], [4.79, 5.254, 12.404], [8.358, 6.497, 8.197], [2.648, 9.937, 11.505], [5.574, 6.759, 20.604], [3.471, 3.235, 11.567], [4.256, 7.725, 7.744], [8.615, 6.871, 9.727], [9.08, 5.669, 11.776], [6.817, 6.023, 8.121], [4.017, 9.862, 12.433], [9.038, 8.107, 12.344], [6.78, 9.858, 12.55], [5.737, 0.781, 9.418], [9.848, 2.943, 7.92], [9.446, 10.3, 8.158], [5.352, 7.747, 11.89], [4.066, 5.213, 5.741], [3.13, 2.259, 10.356], [5.896, 3.523, 7.773], [5.955, 1.586, 5.848], [10.474, 4.151, 5.63], [6.244, 3.152, 6.227], [1.408, 8.662, 7.981], [2.59, 8.597, 5.74], [10.284, 9.016, 6.018], [8.441, 7.936, 7.517], [4.897, 6.704, 13.033], [9.896, 1.409, 10.264], [6.064, 0.06, 6.461], [7.864, 3.404, 6.041], [1.165, 8.214, 6.448], [2.559, 4.74, 5.293], [1.379, 4.453, 7.797], [7.334, 1.173, 9.418], [2.544, 0.861, 10.836], [1.242, 4.994, 6.245], [0.971, 6.608, 6.276], [2.46, 6.557, 9.265], [9.774, 1.928, 11.831], [8.802, 0.409, 9.559], [5.465, 9.973, 10.332], [7.322, 4.339, 9.945], [9.262, 3.897, 6.705], [3.867, 6.323, 8.534], [2.631, 8.87, 10.316], [5.434, 0.229, 7.961], [4.122, 8.143, 6.146], [0.394, 7.566, 10.461], [6.134, 4.733, 8.835], [9.126, 5.378, 7.347], [7.634, 10.082, 6.304], [3.843, 5.244, 7.34], [3.448, 2.337, 21.112], [5.618, 7.614, 24.89], [5.616, 10.337, 24.696], [0.312, 1.988, 21.294], [9.117, 7.613, 24.888], [7.369, 5.127, 26.651], [5.212, 5.015, 19.718], [6.113, 9.144, 20.973], [9.12, 10.336, 24.697], [0.367, 2.686, 26.701], [9.117, 3.834, 26.278], [8.919, 4.223, 19.421], [6.371, 8.392, 19.188], [3.866, 5.128, 26.651], [9.115, 2.362, 24.888], [5.406, 1.208, 18.661], [3.866, 7.936, 26.703], [7.367, 2.686, 26.707], [8.817, 10.006, 22.676], [7.006, 4.216, 19.851], [1.882, 8.283, 17.227], [9.119, 9.083, 26.28], [0.368, 7.935, 26.703], [0.368, 10.378, 26.654], [1.727, 5.984, 20.905], [2.487, 5.109, 22.512], [0.944, 8.05, 14.616], [1.558, 8.434, 21.993], [7.306, 6.227, 22.97], [7.103, 8.969, 23.097], [0.302, 0.753, 23.013], [0.366, 5.128, 26.651], [2.118, 3.833, 26.278], [5.688, 7.552, 22.466], [3.944, 6.438, 23.068], [5.036, 1.101, 20.777], [7.367, 10.376, 26.654], [3.865, 1.188, 23.015], [9.429, 3.455, 21.776], [9.119, 5.087, 24.694], [4.074, 4.317, 21.351], [2.118, 10.336, 24.696], [5.618, 5.088, 24.695], [5.618, 2.362, 24.891], [7.414, 1.019, 22.993], [5.618, 3.834, 26.278], [7.367, 6.498, 25.178], [2.961, 1.563, 14.197], [9.406, 5.958, 14.82], [8.181, 9.324, 18.926], [2.118, 2.362, 24.889], [3.578, 5.256, 18.486], [3.867, 2.686, 26.704], [3.867, 1.247, 25.179], [9.01, 5.212, 22.572], [7.368, 7.935, 26.705], [2.116, 5.087, 24.695], [2.118, 9.083, 26.279], [1.825, 3.205, 22.272], [4.201, 9.104, 22.682], [0.366, 6.498, 25.177], [5.618, 9.084, 26.28], [0.366, 1.247, 25.178], [2.117, 7.614, 24.887], [3.867, 10.377, 26.655], [0.358, 7.978, 19.58], [4.234, 2.882, 19.166], [2.414, 10.104, 22.661], [2.572, 3.023, 16.881], [7.366, 1.248, 25.18], [3.867, 6.498, 25.177], [5.676, 0.082, 22.45], [0.085, 3.45, 15.476], [1.81, 2.826, 19.804], [9.848, 9.304, 16.279], [10.284, 5.129, 16.421], [5.238, 3.026, 13.613], [6.062, 6.547, 18.127], [7.407, 7.633, 16.153], [9.389, 0.378, 20.894], [9.449, 5.868, 20.655], [4.281, 6.992, 16.224], [9.946, 7.018, 17.349], [0.258, 8.584, 17.762], [8.512, 9.522, 14.191], [0.396, 7.279, 21.214], [2.087, 10.348, 14.304], [9.732, 2.317, 19.409], [0.14, 10.3, 18.529], [9.196, 7.844, 14.946], [0.548, 0.913, 14.994], [9.122, 0.696, 15.193], [2.816, 4.276, 13.875], [2.513, 7.41, 15.268], [8.9, 0.593, 18.93], [6.186, 2.801, 15.265], [8.748, 0.997, 17.17], [8.738, 4.559, 17.564], [0.344, 6.061, 22.985], [1.475, 2.868, 14.269], [9.489, 8.168, 22.021], [5.266, 9.737, 18.376], [7.255, 1.319, 19.294], [3.216, 9.185, 15.373], [0.779, 4.676, 18.25], [1.734, 5.937, 15.962], [5.616, 1.841, 16.831], [2.405, 3.863, 18.366], [6.012, 6.478, 16.19], [7.86, 2.068, 14.657], [5.934, 6.724, 14.274], [6.211, 4.691, 16.04], [3.4, 7.042, 13.693], [2.077, 0.732, 21.072]]}, "structure_after_r2SCAN": {"cell_angstrom": [10.5, 10.5, 32.0], "elements": "O Si Si O O O Si O O O O Si O Si Si O Si Si O O O Si Si O O O O O O O O O Si O O O Si Si O O O Si O O O O Si O Si O Si O O O O Si O O Si Si O O Si Si O O Si O Si O O O Hf O O Hf O O Hf O O O Hf Hf Hf O O Hf O O Hf O O Hf O O O Hf O O O O O O Hf Hf O O O O O O O O O O O Hf Hf O O O O O O Hf Hf O O Hf O O Hf Hf Hf O O O O Hf O Hf Hf Hf O O O Sn O O O O O O O W O W Sn O O Sn O Sn O W W Sn O O O Sn O O O O O O O W W O O O O O", "tags": "110111100111101011111011101101111001010000000011000001100111110010010000122122112221122122111222111111122111211212221221112122122211222221111221111111111111111111111111111111111111111111", "positions_angstrom": [[1.853, 2.808, 9.506], [1.633, 7.903, 9.442], [0.545, 3.571, 8.894], [0.55, 2.338, 12.609], [10.134, 4.282, 10.012], [8.618, 3.045, 11.811], [3.969, 3.717, 12.971], [4.433, 6.752, 5.307], [5.133, 9.379, 5.803], [8.545, 9.64, 10.66], [4.851, 5.47, 9.54], [8.707, 4.33, 10.843], [9.077, 0.587, 12.705], [8.955, 9.348, 6.944], [5.364, 9.238, 11.797], [5.259, 4.156, 5.363], [9.466, 7.056, 11.066], [8.352, 9.626, 12.34], [1.353, 9.706, 12.456], [4.63, 1.898, 9.763], [4.681, 5.091, 12.456], [8.358, 6.497, 8.197], [2.603, 9.89, 11.473], [5.571, 6.387, 20.639], [3.36, 3.075, 11.64], [4.256, 7.725, 7.744], [8.587, 6.856, 9.739], [9.088, 5.635, 11.777], [6.817, 6.023, 8.121], [3.959, 9.795, 12.412], [9.084, 8.046, 12.381], [6.723, 9.655, 12.533], [5.719, 0.714, 9.444], [9.848, 2.943, 7.92], [9.446, 10.3, 8.158], [5.201, 7.615, 11.923], [4.066, 5.213, 5.741], [3.101, 2.186, 10.344], [5.896, 3.523, 7.773], [5.955, 1.586, 5.848], [10.474, 4.151, 5.63], [6.244, 3.152, 6.227], [1.408, 8.662, 7.981], [2.59, 8.597, 5.74], [10.284, 9.016, 6.018], [8.441, 7.936, 7.517], [4.738, 6.56, 13.051], [9.866, 1.332, 10.317], [6.064, 0.06, 6.461], [7.864, 3.404, 6.041], [1.165, 8.214, 6.448], [2.559, 4.74, 5.293], [1.379, 4.453, 7.797], [7.32, 1.092, 9.472], [2.511, 0.76, 10.705], [1.242, 4.994, 6.245], [0.971, 6.608, 6.276], [2.439, 6.517, 9.23], [9.726, 1.857, 11.874], [8.789, 0.34, 9.581], [5.446, 9.876, 10.326], [7.315, 4.324, 9.957], [9.262, 3.897, 6.705], [3.867, 6.323, 8.534], [2.646, 8.773, 10.328], [5.434, 0.229, 7.961], [4.122, 8.143, 6.146], [0.385, 7.528, 10.432], [6.134, 4.733, 8.835], [9.126, 5.378, 7.347], [7.634, 10.082, 6.304], [3.843, 5.244, 7.34], [3.389, 1.976, 21.134], [5.619, 7.222, 24.94], [5.618, 9.945, 24.747], [0.262, 1.629, 21.335], [9.119, 7.221, 24.939], [7.371, 4.736, 26.701], [5.136, 4.686, 19.732], [6.061, 8.792, 20.984], [9.121, 9.945, 24.747], [0.368, 2.295, 26.751], [9.119, 3.443, 26.328], [8.857, 3.902, 19.448], [6.329, 8.048, 19.212], [3.868, 4.736, 26.702], [9.117, 1.971, 24.939], [5.329, 0.858, 18.693], [3.868, 7.544, 26.754], [7.368, 2.294, 26.757], [8.807, 9.636, 22.723], [6.928, 3.877, 19.839], [1.699, 7.976, 17.223], [9.12, 8.692, 26.33], [0.369, 7.544, 26.753], [0.37, 9.986, 26.704], [1.702, 5.624, 20.932], [2.458, 4.749, 22.557], [0.914, 8.073, 14.54], [1.577, 8.036, 22.111], [7.299, 5.867, 23.024], [7.084, 8.608, 23.092], [0.286, 0.377, 23.052], [0.368, 4.736, 26.702], [2.119, 3.442, 26.328], [5.67, 7.181, 22.504], [3.938, 6.048, 23.112], [4.975, 0.73, 20.791], [7.369, 9.985, 26.704], [3.855, 0.823, 23.056], [9.406, 3.114, 21.826], [9.12, 4.696, 24.744], [4.027, 3.96, 21.363], [2.12, 9.944, 24.747], [5.619, 4.696, 24.746], [5.619, 1.971, 24.941], [7.4, 0.639, 23.039], [5.619, 3.442, 26.328], [7.368, 6.107, 25.228], [2.821, 1.242, 14.29], [9.244, 5.834, 14.872], [8.16, 8.956, 18.946], [2.119, 1.97, 24.939], [3.49, 4.861, 18.496], [3.869, 2.295, 26.754], [3.868, 0.856, 25.23], [9.011, 4.874, 22.622], [7.369, 7.544, 26.756], [2.118, 4.696, 24.745], [2.119, 8.692, 26.329], [1.794, 2.847, 22.311], [4.191, 8.743, 22.733], [0.368, 6.106, 25.227], [5.62, 8.692, 26.33], [0.367, 0.856, 25.229], [2.118, 7.222, 24.937], [3.869, 9.986, 26.705], [0.407, 7.746, 19.69], [4.108, 2.489, 19.181], [2.406, 9.744, 22.71], [2.429, 2.698, 16.867], [7.368, 0.856, 25.23], [3.868, 6.107, 25.228], [5.657, -0.28, 22.472], [-0.051, 3.259, 15.481], [1.704, 2.455, 19.831], [9.714, 8.894, 16.333], [10.096, 4.924, 16.447], [5.161, 2.82, 13.626], [5.874, 6.246, 18.119], [7.32, 7.374, 16.196], [9.325, 0.039, 20.937], [9.442, 5.531, 20.692], [4.106, 6.693, 16.256], [9.809, 6.638, 17.656], [0.079, 8.256, 17.809], [8.439, 9.412, 14.205], [0.402, 6.943, 21.26], [1.857, 10.043, 14.318], [9.639, 1.985, 19.439], [0.056, 9.999, 18.571], [9.377, 7.72, 14.633], [0.404, 0.672, 15.102], [8.985, 0.579, 15.224], [2.78, 4.033, 14.018], [2.52, 7.198, 15.389], [8.834, 0.264, 18.969], [6.036, 2.593, 15.312], [8.623, 0.666, 17.204], [8.618, 4.229, 17.595], [0.355, 5.688, 23.043], [1.426, 2.624, 14.397], [9.483, 7.787, 22.096], [5.238, 9.394, 18.388], [7.172, 0.952, 19.346], [3.101, 8.983, 15.41], [0.69, 4.333, 18.24], [1.444, 5.814, 15.834], [5.555, 1.615, 16.889], [2.289, 3.495, 18.388], [5.98, 6.26, 16.19], [7.734, 1.938, 14.714], [5.749, 6.582, 14.325], [6.279, 4.492, 15.989], [3.254, 6.864, 13.722], [2.039, 0.37, 21.12]]}, "run_times": ["melt and quench of 2 cells with the learned potential PET-MAD, 64 runs (186 atoms): 2,515 to 9,291 s each on 4 vCPUs (AMD EPYC, Intel Xeon).", "r²SCAN relaxation, 127 runs (186 atoms): 167 to 864 s each on 16 vCPUs (AMD EPYC, Intel Xeon).", "HSE06 single point, 4 runs (186 atoms): 613 to 890 s each on 16 vCPUs (AMD EPYC)."]}